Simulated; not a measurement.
{"formula": "MgTi4Pt5", "space_group": "P4/mmm", "property": "altermagnetism and spin splitting", "method": {"name": "r²SCAN", "program": "dft", "known_error": "Its classing of a given order agreed with a second analysis for all 137 antiferromagnets in our tests, so it is as sure as the calculated order and structure."}, "notes": ["In the calculated order, spins are parallel out to 2.84 Å, and opposed in all of the Ti1–Ti2 pairs at 3.84 Å and in all of the Ti2–Ti2 pairs at 3.85 Å. An element's sites are numbered as they come in the structure. The real crystal's pattern can be another.", "The values leave out spin–orbit coupling.", "The remaining notes are on the crystal's structure and ground state.", "r²SCAN can give a metal moments that are too large, or that the real one lacks, and can choose the wrong order."], "caution": "The crystal's structure or ground state is in some doubt; see the notes after the results.", "values": {"is_altermagnet": false, "largest_spin_moment_within_a_sphere_μB": 0.62}, "structure": {"cell": {"a": 2.844, "c": 19.038}, "sites": [["Mg", "1a", 0, 0, 0], ["Ti", "2g", 0, 0, 0.1971], ["Ti", "2g", 0, 0, 0.399], ["Pt", "1d", 0.5, 0.5, 0.5], ["Pt", "2h", 0.5, 0.5, 0.1004], ["Pt", "2h", 0.5, 0.5, 0.2983]], "relaxed_in": "r²SCAN", "starting_structure": "a calculated one from the Alexandria database"}, "ground_state": {"method": "r²SCAN", "program": "dft", "energy_above_hull_meV_per_atom": 14, "magnetic_order": "antiferromagnetic", "kind_of_order_is_decided_in_this_method": false}, "notes_on_the_results": {"notes": ["It isn't an altermagnet, since a translation takes one spin's atoms to the other's, which makes the two spins' bands the same at every k-point. None of the orders that were searched is one.", "The remaining notes are on the crystal's structure and ground state.", "The magnetic order is undecided, since the lowest states are too close to rank with confidence."]}}